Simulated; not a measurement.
{"formula": "As2O5", "space_group": "P2_12_12_1", "property": "relaxed structure and formation energy", "method": {"name": "r²SCAN", "program": "dft", "known_error": "On oxides and halides in our tests, it missed measured formation enthalpies by 0.07 eV per atom and volumes by 1% on average. Its competing phases and elements may have used one too. Put on one zero, their energies agreed within 0.13 meV per atom in nine of ten, but about one magnetic run in fifty ended in another state."}, "notes": ["A learned potential took the relaxation's first steps, and DFT finished it. No distortion of lower symmetry was looked for, except any that an order of spins or orbitals brings, so the crystal may be unstable against one.", "The hull is built from a list of measured and predicted phases of these elements, in the same method. Most of those were relaxed by a learned potential and then loosely by DFT, which in a few left the potential's cell as it was.", "A label such as As1 counts that element's sites, in the structure's order.", "The gap in r²SCAN is typically 20 to 30% too narrow, by our tests."], "values": {"formation_energy_eV_per_atom": -1.209, "energy_above_hull_meV_per_atom": 0, "cohesive_energy_eV_per_atom": 4.06, "band_gap_eV": 2.52, "gap_is_direct": true, "least_direct_gap_eV": 2.52, "density_g_per_cm3": 4.46, "volume_Å3_per_atom": 12.24, "magnetic_order": "none", "dimensions_of_bonding": 3, "is_polar": false, "nearest_neighbours_Å": {"As–O": 1.68}, "neighbours": {"As1": "4 O (2 at 1.68 and 2 at 1.70 Å) [AsO₄ tetrahedron, angles 100 to 119°]", "As2": "6 O at 1.79 to 1.86 Å [AsO₆ octahedron, angles 83 to 97°]", "O1, O2, O3, O4 and O5": "2 As at 1.68 to 1.86 Å (123 to 135° apart)"}, "lowest_mixture_of_other_formulas": [{"formula": "AsO2", "space_group": "Pnma", "share_of_atoms": 0.857, "formation_energy_eV_per_atom": -1.238, "structure_is_from": "the Materials Project"}, {"formula": "O2", "space_group": "C2/m", "share_of_atoms": 0.143, "formation_energy_eV_per_atom": -0.028, "structure_is_from": "the Materials Project"}], "energy_above_that_mixture_meV_per_atom": -144}, "measured": ["Measured at an unlisted temperature: a = 4.626 Å, b = 8.450 Å and c = 8.646 Å (Jansen, Angewandte Chemie, 1977; COD 9012846). The relaxed volume is 1.4% larger. In the measured cell, the relaxed fractional coordinates put every atom within 0.06 Å of its measured place.", "The measured enthalpy of formation is −1.362 eV per atom, at room temperature, taken here to be of the form with space group P2_12_12_1 (quoted by Friedrich et al., arXiv:1811.08952, 2018).", "The measured heat capacity is 16.64 J/(K·mol of atoms), at 298 K (quoted by the CRC Handbook of Chemistry and Physics, 2000).", "The measured standard entropy is 15.06 J/(K·mol of atoms), at 298 K (quoted by the CRC Handbook of Chemistry and Physics, 2000).", "A measured enthalpy of formation is usually for about 298 K, and from the elements in their standard states. It includes zero-point motion and the heat that the compound and its elements take up from 0 K, which a calculated formation energy leaves out.", "Measured: cohesive energy 4.32 eV per atom.", "Measured: cohesive energy 4.0329 eV per atom (0 K).", "Measured on As2O5 (amorphous): density 4.32 g/cm³ (298 K).", "Measured: formation enthalpy -924.9 kJ/mol.", "Measured: formation enthalpy -924.9 kJ/mol (orthorhombic, 298.15 K).", "Measured: formation enthalpy -915.9 kJ/mol (298 K).", "Measured: volume 12.07 Å³/atom (diffraction)."], "structure": {"cell": {"a": 4.643, "b": 8.49, "c": 8.692}, "sites": [["As", "4a", 0.1156, 0.0326, 0.284], ["As", "4a", 0.1221, 0.6528, 0.902], ["O", "4a", 0.0492, 0.0049, 0.4748], ["O", "4a", 0.0965, 0.3161, 0.5408], ["O", "4a", 0.1392, 0.1088, 0.7538], ["O", "4a", 0.1755, 0.52, 0.3306], ["O", "4a", 0.2109, 0.2233, 0.2525]], "relaxed_in": "r²SCAN", "before_relaxation": {"source": "a measured one from the Crystallography Open Database", "space_group": "P2_12_12_1", "cell": {"a": 4.626, "b": 8.45, "c": 8.646}, "sites": [["As", "4a", 0.116, 0.0326, 0.2836], ["As", "4a", 0.1216, 0.6525, 0.9015], ["O", "4a", 0.05, 0.0061, 0.4743], ["O", "4a", 0.0951, 0.3166, 0.5403], ["O", "4a", 0.1329, 0.1061, 0.7547], ["O", "4a", 0.1683, 0.5155, 0.3324], ["O", "4a", 0.2112, 0.2257, 0.251]]}}, "notes_on_the_results": {"notes": ["Through its 4 O, As1 shares corners with 4 As (As–O–As 123 to 135°). Through its 6 O, As2 shares corners with 6 As (As–O–As 123 to 135°).", "The formation energy is relative to black As (not its usual form) and O₂ molecules.", "Another structure of this formula, one from the Materials Project in space group P4_12_12, is level with the crystal, and has nearly the same volume.", "The relaxed crystal is itself among the listed phases, one from the Materials Project, and the Materials Project or the COD lists a sample in its space group.", "No moments survive from a start with parallel spins.", "The band gap is direct, at Γ."]}, "run_times": {"relaxation_and_ground_state": ["r²SCAN single point, 2 runs (28 atoms): 12 s (108 k-points) and 14 s (45 k-points, spin-polarised) on 16 vCPUs (AMD EPYC).", "r²SCAN relaxation (28 atoms, 45 k-points, 6 steps): 14 s on 16 vCPUs (AMD EPYC).", "r²SCAN single point with band energies (28 atoms, 45 k-points, bands at 52 k-points): 19 s on 16 vCPUs (AMD EPYC).", "r²SCAN single point with band energies (28 atoms, 45 k-points, bands at 4 k-points): 22 s on 4 vCPUs (AMD EPYC).", "Together these used 17 vCPU-minutes."]}}